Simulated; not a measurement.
{"material": "SrZr₀.₅Ti₀.₅O₃/CaZr₀.₇₅Ti₀.₂₅O₃ on SrTiO₃(001)", "family": "junctions of perovskite oxides", "design": {"substrate": "SrTiO3", "face": "001", "first": "SrZr0.5Ti0.5O3", "second": "CaZr0.75Ti0.25O3"}, "junction": "SrZr₀.₅Ti₀.₅O₃/CaZr₀.₇₅Ti₀.₂₅O₃ on SrTiO₃(001)", "structure": "perovskite", "substrate": "SrTiO₃", "face": "(001)", "method": {"program": "dft", "version": "0.2.0 for most permittivities and relaxations of superlattices", "settings": "PAW at 520 eV. Each layer is relaxed in r²SCAN as a strained bulk crystal. Its band edges are those of a dielectric-dependent hybrid, which is PBE0 with its share of exact exchange set once to the inverse of the layer's electronic permittivity in r²SCAN. r²SCAN adds the shifts from a finer k-mesh and from spin–orbit coupling. The potentials at the atoms of an r²SCAN superlattice line up the two layers, whose middles are held while the interfaces relax, and the barriers are the mean of its two interfaces'."}, "check_against_measurements": {"summary": "The barrier for holes was compared with five measured junctions (Schafranek et al., 2011; Treske et al., 2015; Baniecki et al., 2017; Kim et al., 2019; Hoffmann et al., 2026), which are too few for a verdict. Two of the five are photoemission values that their authors think 0.3 and 0.4 eV too small, and two more junctions were left out since laboratories disagree. Its mean error was 0.58 eV in a value, more than the measured values' mean size of 0.34 eV, and 0.43 eV in a change between two junctions, which beats predicting no change (0.73 eV) only through one of the five. Two barriers calculated as 1.1 eV were measured as 0.16 and 0.30 eV, and one calculated as −0.54 eV as 0.15 eV. HSE06, which hadn't been chosen beforehand, did better on the same five, with 0.37 eV in a value and 0.16 eV in a change. The barrier for electrons did worse than predicting no change, with a mean error of 1.2 eV on six junctions, whose values were derived from valence offsets and gaps, or from tunnelling fits that their authors call underestimates (Kim et al., 2017 and 2019; Cho et al., 2021). Alloys and the gaps are unchecked.", "properties": {"barrier for holes": {"bar": "missed, with too few cases, an error in a change of 0.43 eV, against a bar of 0.35 and 0.73 for predicting no change, and an error in a value of 0.58 eV, against a bar of 0.17", "least_change_taken_as_resolved": "0.75 eV"}}, "failed": {"barrier for electrons": "an error in a change of 0.83 eV, against a bar of 0.13 and 0.27 for predicting no change"}}, "warnings": "An alloy is one small ordered cell, the interfaces are undoped, and the atoms don't vibrate. Whether a layer could be grown, or would relax its strain, separate or take another structure, is untested. Each bulk layer keeps a centre of inversion, so a ferroelectric is calculated unpolarised. The superlattice's free planes can polarise. In five junctions with a titanate, barring their moves in the plane changed the r²SCAN line-up by up to 0.05 eV. Relaxed in the DFT code's r²SCAN, eleven alloys' lattice constants lay from 0.1% below to 0.8% above the interpolated ones, so an alloy's strains can be out by that much. Two B cations in equal amounts are in rock-salt order, whose gap may be far from a random alloy's. The layers share an AO plane at one interface and a BO₂ plane at the other, and the barriers are the mean of the two. Those planes leave no charge even where the cations' valences differ, so any electron gas is left out.", "definitions": "The barrier for electrons is the second layer's conduction edge less the first's, and that for holes is the first's valence edge less the second's. Of the four methods, the last is the result, and the only one that the check against measurements speaks of. The substrate only sets the lattice in the plane. Strain is positive under tension, against a lattice that in an alloy is interpolated linearly between calculated ones.", "barriers_from_the_first_layer_into_the_second_eV": {"r²SCAN": {"electrons": 0.075, "holes": 0.081}, "HSE06": {"electrons": 0.12, "holes": 0.102}, "dielectric-dependent hybrid": {"electrons": 0.168, "holes": 0.171}, "that hybrid with spin–orbit coupling": {"electrons": 0.181, "holes": 0.166}}, "calculated_alignment": "straddling (type I)", "layers": [{"material": "SrZr₀.₅Ti₀.₅O₃", "is_an_ordered_model_of_an_alloy": true, "strains_along_the_cell_vectors_in_the_plane_percent": [-2.54, -2.54], "principal_strains_in_the_plane_percent": [-2.54, -2.54], "strain_along_the_growth_percent": 2.55, "mean_bonds_A": {"Zr–O": 2.073, "Ti–O": 1.955}, "mean_B_O_B_angles_degrees": {"in the plane": 156.8, "across the plane": 180.0}, "electronic_permittivity_r2scan": 4.85, "share_of_exact_exchange": 0.206, "orbitals_of_the_edges_r2scan": {"valence": {"O 2p": 0.992}, "conduction": {"O 2p": 0.04, "Zr 4d": 0.283, "Ti 3d": 0.676}}, "gap_eV": {"r²SCAN": 3.274, "HSE06": 4.379, "dielectric-dependent hybrid": 4.718, "that hybrid with spin–orbit coupling": 4.705}, "structure_before_relaxing_A": {"symbols": ["O", "O", "O", "O", "O", "O", "O", "O", "O", "O", "O", "O", "Zr", "Ti", "Ti", "Zr", "Sr", "Sr", "Sr", "Sr"], "cell": [[5.524, 0.0, 0.0], [0.0, 5.524, 0.0], [0.0, 0.0, 8.140731]], "positions": [[1.2429, 1.5191, -0.203512], [4.0049, 1.2429, 0.203512], [1.5191, 4.2811, -0.203512], [4.2811, 4.0049, 0.203512], [0.276208, 0.0, 2.035183], [2.485792, 2.762, 2.035183], [1.5191, 1.2429, 4.273878], [4.2811, 1.5191, 3.866853], [1.2429, 4.0049, 4.273878], [4.0049, 4.2811, 3.866853], [-0.276208, 0.0, 6.105548], [3.038208, 2.762, 6.105548], [0.0, 0.0, 0.0], [2.762, 2.762, 0.0], [0.0, 0.0, 4.070366], [2.762, 2.762, 4.070366], [2.762, 0.0, 2.035183], [0.0, 2.762, 2.035183], [2.762, 0.0, 6.105548], [0.0, 2.762, 6.105548]]}, "structure_after_relaxing_A": {"symbols": ["O", "O", "O", "O", "O", "O", "O", "O", "O", "O", "O", "O", "Zr", "Ti", "Ti", "Zr", "Sr", "Sr", "Sr", "Sr"], "cell": [[5.524, 0.0, 0.0], [0.0, 5.524, 0.0], [0.000232, 1.6e-05, 8.220568]], "positions": [[1.14331, 1.709975, 8.220032], [3.814035, 1.143083, 0.000176], [1.710197, 4.380932, 8.220392], [4.380922, 3.81404, 0.000537], [0.000591, 0.000251, 2.106343], [2.761525, 2.761757, 2.003941], [1.619038, 1.052048, 4.110821], [4.472081, 1.618925, 4.110108], [1.052151, 3.905091, 4.11046], [3.905194, 4.471968, 4.109747], [5.523641, -0.000235, 6.114226], [2.762707, 2.762258, 6.216627], [-0.0, 0.0, -0.0], [2.762, 2.762, -0.0], [0.000116, 8e-06, 4.110284], [2.762116, 2.762008, 4.110284], [2.761956, 2.9e-05, 2.055144], [0.00016, 2.761979, 2.05514], [2.762276, -1.3e-05, 6.165424], [7.1e-05, 2.762036, 6.165428]]}}, {"material": "CaZr₀.₇₅Ti₀.₂₅O₃", "is_an_ordered_model_of_an_alloy": true, "strains_along_the_cell_vectors_in_the_plane_percent": [-1.43, -1.43], "principal_strains_in_the_plane_percent": [-1.43, -1.43], "strain_along_the_growth_percent": 1.07, "mean_bonds_A": {"Zr–O": 2.081, "Ti–O": 1.975}, "mean_B_O_B_angles_degrees": {"in the plane": 146.4, "across the plane": 148.2}, "electronic_permittivity_r2scan": 4.55, "share_of_exact_exchange": 0.22, "orbitals_of_the_edges_r2scan": {"valence": {"O 2p": 0.988, "Zr 4p": 0.01}, "conduction": {"O 2p": 0.03, "Zr 4d": 0.252, "Ti 3d": 0.713}}, "gap_eV": {"r²SCAN": 3.43, "HSE06": 4.602, "dielectric-dependent hybrid": 5.057, "that hybrid with spin–orbit coupling": 5.051}, "structure_before_relaxing_A": {"symbols": ["O", "O", "O", "O", "O", "O", "O", "O", "O", "O", "O", "O", "Zr", "Zr", "Zr", "Ti", "Ca", "Ca", "Ca", "Ca"], "cell": [[5.524, 0.0, 0.0], [0.0, 5.524, 0.0], [0.0, 0.0, 7.993665]], "positions": [[1.2429, 1.5191, -0.199848], [4.0049, 1.2429, 0.199848], [1.5191, 4.2811, -0.199848], [4.2811, 4.0049, 0.199848], [0.276191, 0.0, 1.998416], [2.485809, 2.762, 1.998416], [1.2429, 1.5191, 4.196681], [4.0049, 1.2429, 3.796985], [1.5191, 4.2811, 4.196681], [4.2811, 4.0049, 3.796985], [-0.276191, 0.0, 5.995249], [3.038191, 2.762, 5.995249], [0.0, 0.0, 0.0], [2.762, 2.762, 0.0], [0.0, 0.0, 3.996833], [2.762, 2.762, 3.996833], [2.762, 0.0, 1.998416], [0.0, 2.762, 1.998416], [2.762, 0.0, 5.995249], [0.0, 2.762, 5.995249]]}, "structure_after_relaxing_A": {"symbols": ["O", "O", "O", "O", "O", "O", "O", "O", "O", "O", "O", "O", "Zr", "Zr", "Zr", "Ti", "Ca", "Ca", "Ca", "Ca"], "cell": [[5.524, 0.0, 0.0], [0.0, 5.524, 0.0], [0.023698, 0.055499, 8.009497]], "positions": [[1.069793, 1.768838, 7.551345], [3.806796, 1.05112, 0.447171], [1.740902, 4.528379, 7.562325], [4.477905, 3.810661, 0.458151], [0.560872, 0.212304, 2.01164], [2.245927, 2.950109, 2.077353], [1.194731, 1.697164, 4.399176], [3.854315, 1.199364, 3.617802], [1.693383, 4.380135, 4.391694], [4.352967, 3.882335, 3.61032], [4.986826, -0.156805, 5.997857], [3.301771, 2.62939, 5.932143], [-0.0, -0.0, -0.0], [2.762, 2.762, 0.0], [0.011849, 0.027749, 4.004748], [2.773849, 2.789749, 4.004748], [2.822109, -0.25322, 2.079033], [-0.049729, 2.53891, 2.070957], [2.72559, 0.308718, 5.930464], [0.073427, 3.040589, 5.938539]]}}], "superlattice": {"thicknesses_A": {"CaZr₀.₇₅Ti₀.₂₅O₃": 22.0, "SrZr₀.₅Ti₀.₅O₃": 26.7}, "atoms_held": [1, 3, 6, 8, 11, 14, 17, 20, 23, 26, 29, 31, 34, 36, 39, 42, 45, 48, 51, 53, 56, 59, 63, 66, 70, 73, 76, 79, 82, 85, 89, 92, 95, 98, 102, 105, 108, 111, 115, 118], "structure_before_relaxing_A": {"symbols": ["O", "O", "O", "O", "O", "O", "O", "O", "O", "O", "O", "O", "O", "O", "O", "O", "O", "O", "O", "O", "O", "O", "O", "O", "O", "O", "O", "O", "O", "O", "O", "O", "O", "Zr", "Zr", "Zr", "Zr", "Zr", "Zr", "Zr", "Zr", "Ti", "Ti", "Ti", "Ca", "Ca", "Ca", "Ca", "Ca", "Ca", "Ca", "Ca", "Ca", "Ca", "Ca", "O", "O", "O", "O", "O", "O", "O", "O", "O", "O", "O", "O", "O", "O", "O", "O", "O", "O", "O", "O", "O", "O", "O", "O", "O", "O", "O", "O", "O", "O", "O", "O", "O", "O", "O", "O", "O", "O", "O", "Zr", "Zr", "Zr", "Ti", "Ti", "Ti", "Ti", "Ti", "Ti", "Ti", "Zr", "Zr", "Zr", "Sr", "Sr", "Sr", "Sr", "Sr", "Sr", "Sr", "Sr", "Sr", "Sr", "Sr", "Sr", "Sr"], "cell": [[5.524, 0.0, 0.0], [0.0, 5.524, 0.0], [0.065924, 0.152674, 48.742963]], "positions": [[1.112018, 1.866013, 48.284811], [1.069793, 1.768838, 7.551345], [1.093491, 1.824337, 15.560842], [3.830494, 1.106619, 8.456668], [3.854192, 1.162118, 16.466165], [1.783127, 4.625554, 48.295791], [1.740902, 4.528379, 7.562325], [1.7646, 4.583878, 15.571822], [4.501603, 3.86616, 8.467648], [4.525301, 3.921659, 16.477145], [0.560872, 0.212304, 2.01164], [0.58457, 0.267803, 10.021137], [0.608268, 0.323302, 18.030634], [2.245927, 2.950109, 2.077353], [2.269625, 3.005608, 10.08685], [2.293323, 3.061107, 18.096347], [1.194731, 1.697164, 4.399176], [1.218429, 1.752663, 12.408673], [1.242127, 1.808162, 20.41817], [3.854315, 1.199364, 3.617802], [3.878013, 1.254863, 11.627299], [3.901711, 1.310362, 19.636796], [1.693383, 4.380135, 4.391694], [1.717081, 4.435634, 12.401191], [1.740779, 4.491133, 20.410688], [4.352967, 3.882335, 3.61032], [4.376665, 3.937834, 11.619817], [4.400363, 3.993333, 19.629314], [4.986826, 5.367195, 5.997857], [5.010524, 5.422694, 14.007354], [3.301771, 2.62939, 5.932143], [3.325469, 2.684889, 13.94164], [3.349167, 2.740388, 21.951137], [-0.0, 0.0, 0.0], [0.023698, 0.055499, 8.009497], [0.047396, 0.110998, 16.018994], [2.785698, 2.817499, 8.009497], [2.809396, 2.872998, 16.018994], [0.011849, 0.027749, 4.004748], [0.035547, 0.083248, 12.014245], [0.059245, 0.138747, 20.023742], [2.773849, 2.789749, 4.004748], [2.797547, 2.845248, 12.014245], [2.821245, 2.900747, 20.023742], [2.822109, 5.27078, 2.079033], [2.845807, 5.326279, 10.08853], [2.869505, 5.381778, 18.098027], [5.474271, 2.53891, 2.070957], [5.497969, 2.594409, 10.080454], [5.521667, 2.649908, 18.089951], [2.72559, 0.308718, 5.930464], [2.749288, 0.364217, 13.939961], [0.073427, 3.040589, 5.938539], [0.097125, 3.096088, 13.948036], [0.120823, 3.151587, 21.957533], [1.208306, 1.862585, 24.080723], [1.208538, 1.862601, 32.301291], [1.20877, 1.862617, 40.521859], [3.879263, 1.295709, 24.081435], [3.879495, 1.295725, 32.302003], [3.879727, 1.295741, 40.522571], [3.814035, 1.143083, 0.000176], [1.775193, 4.533542, 24.081083], [1.775425, 4.533558, 32.301651], [1.775657, 4.533574, 40.522219], [4.44615, 3.966666, 24.081796], [4.446382, 3.966682, 32.302364], [4.446614, 3.966698, 40.522932], [4.380922, 3.81404, 0.000537], [0.065819, 0.152877, 26.187602], [0.066051, 0.152893, 34.40817], [0.066283, 0.152909, 42.628738], [2.826753, 2.914383, 26.0852], [2.826985, 2.914399, 34.305768], [2.827217, 2.914415, 42.526336], [1.684266, 1.204674, 28.19208], [1.684498, 1.20469, 36.412648], [1.68473, 1.204706, 44.633216], [4.537309, 1.771551, 28.191367], [4.537541, 1.771567, 36.411935], [4.537773, 1.771583, 44.632503], [1.117379, 4.057717, 28.191719], [1.117611, 4.057733, 36.412287], [1.117843, 4.057749, 44.632855], [3.970422, 4.624594, 28.191006], [3.970654, 4.62461, 36.411574], [3.970886, 4.624626, 44.632142], [0.064637, 0.152375, 21.974917], [0.064869, 0.152391, 30.195485], [0.065101, 0.152407, 38.416053], [0.065333, 0.152423, 46.636621], [2.827935, 2.914884, 30.297886], [2.828167, 2.9149, 38.518454], [2.828399, 2.914916, 46.739022], [0.065228, 0.152626, 24.081259], [0.06546, 0.152642, 32.301827], [0.065692, 0.152658, 40.522395], [2.827228, 2.914626, 24.081259], [2.82746, 2.914642, 32.301827], [2.827692, 2.914658, 40.522395], [2.762, 2.762, -0.0], [0.065344, 0.152634, 28.191543], [0.065576, 0.15265, 36.412111], [0.065808, 0.152666, 44.632679], [2.827344, 2.914634, 28.191543], [2.827576, 2.91465, 36.412111], [2.827808, 2.914666, 44.632679], [2.827184, 0.152655, 26.136403], [2.827416, 0.152671, 34.356971], [2.827648, 0.152687, 42.577539], [0.065388, 2.914605, 26.136399], [0.06562, 2.914621, 34.356967], [0.065852, 2.914637, 42.577535], [2.827272, 0.152597, 22.026115], [2.827504, 0.152613, 30.246683], [2.827736, 0.152629, 38.467251], [2.827968, 0.152645, 46.687819], [0.065299, 2.914662, 30.246687], [0.065531, 2.914678, 38.467255], [0.065763, 2.914694, 46.687823]]}, "structure_after_relaxing_A": {"symbols": ["O", "O", "O", "O", "O", "O", "O", "O", "O", "O", "O", "O", "O", "O", "O", "O", "O", "O", "O", "O", "O", "O", "O", "O", "O", "O", "O", "O", "O", "O", "O", "O", "O", "Zr", "Zr", "Zr", "Zr", "Zr", "Zr", "Zr", "Zr", "Ti", "Ti", "Ti", "Ca", "Ca", "Ca", "Ca", "Ca", "Ca", "Ca", "Ca", "Ca", "Ca", "Ca", "O", "O", "O", "O", "O", "O", "O", "O", "O", "O", "O", "O", "O", "O", "O", "O", "O", "O", "O", "O", "O", "O", "O", "O", "O", "O", "O", "O", "O", "O", "O", "O", "O", "O", "O", "O", "O", "O", "O", "Zr", "Zr", "Zr", "Ti", "Ti", "Ti", "Ti", "Ti", "Ti", "Ti", "Zr", "Zr", "Zr", "Sr", "Sr", "Sr", "Sr", "Sr", "Sr", "Sr", "Sr", "Sr", "Sr", "Sr", "Sr", "Sr"], "cell": [[5.524, 0.0, 0.0], [0.0, 5.524, 0.0], [0.065924, 0.152674, 48.742963]], "positions": [[1.186427, 1.893902, 48.575422], [1.069793, 1.768838, 7.551345], [1.102922, 1.816712, 15.537965], [3.830494, 1.106619, 8.456668], [3.842644, 1.160045, 16.468628], [1.792565, 4.555958, 48.58787], [1.740902, 4.528379, 7.562325], [1.757251, 4.582362, 15.582269], [4.501603, 3.86616, 8.467648], [4.524976, 3.92383, 16.489359], [0.478568, 0.178818, 2.012036], [0.58457, 0.267803, 10.021137], [0.591747, 0.36773, 18.028796], [2.329427, 2.892761, 2.021017], [2.269625, 3.005608, 10.08685], [2.298548, 3.036203, 18.096752], [1.190779, 1.673912, 4.380366], [1.218429, 1.752663, 12.408673], [1.176717, 1.887475, 20.421453], [3.810165, 1.144732, 3.61444], [3.878013, 1.254863, 11.627299], [3.881896, 1.342992, 19.719279], [1.685121, 4.347514, 4.348402], [1.717081, 4.435634, 12.401191], [1.75447, 4.540125, 20.259256], [4.371403, 3.83217, 3.59646], [4.376665, 3.937834, 11.619817], [4.375136, 4.029077, 19.678779], [4.981157, 5.351793, 5.996433], [5.010524, 5.422694, 14.007354], [3.302712, 2.621604, 5.91652], [3.325469, 2.684889, 13.94164], [3.180543, 2.916404, 22.051698], [0.013479, -0.028487, 0.001578], [0.023698, 0.055499, 8.009497], [0.040469, 0.122592, 16.020915], [2.785698, 2.817499, 8.009497], [2.809623, 2.875182, 16.011212], [-0.00994, 0.030005, 4.00025], [0.035547, 0.083248, 12.014245], [0.053495, 0.136907, 20.016005], [2.805433, 2.780325, 4.007691], [2.797547, 2.845248, 12.014245], [2.739249, 2.909148, 20.006698], [2.781228, 5.271899, 1.970015], [2.845807, 5.326279, 10.08853], [2.853248, 5.395947, 18.124339], [5.494781, 2.5621, 1.954347], [5.497969, 2.594409, 10.080454], [5.497156, 2.678155, 18.13908], [2.714477, 0.293042, 5.897532], [2.749288, 0.364217, 13.939961], [0.087865, 3.032423, 5.913672], [0.097125, 3.096088, 13.948036], [0.02311, 3.089706, 22.122108], [1.215875, 1.862617, 23.797773], [1.208538, 1.862601, 32.301291], [1.203795, 1.872408, 40.518032], [3.87548, 1.308463, 24.218019], [3.879495, 1.295725, 32.302003], [3.881777, 1.305453, 40.543314], [3.824655, 1.168097, 0.296627], [1.751283, 4.516474, 23.977636], [1.775425, 4.533558, 32.301651], [1.777183, 4.545137, 40.517067], [4.451713, 3.973513, 24.230959], [4.446382, 3.966682, 32.302364], [4.44359, 3.977274, 40.541411], [4.357739, 3.848602, 0.308875], [0.193849, 0.193365, 26.190432], [0.066051, 0.152893, 34.40817], [0.117465, 0.152706, 42.639511], [2.685742, 2.903519, 26.07846], [2.826985, 2.914399, 34.305768], [2.782698, 2.920929, 42.540279], [1.696437, 1.191522, 28.255494], [1.684498, 1.20469, 36.412648], [1.66129, 1.24428, 44.710465], [4.534161, 1.756089, 28.155034], [4.537541, 1.771567, 36.411935], [4.539688, 1.791123, 44.576709], [1.119682, 4.053964, 28.230745], [1.117611, 4.057733, 36.412287], [1.135309, 4.098575, 44.711152], [3.995433, 4.602489, 28.131915], [3.970654, 4.62461, 36.411574], [3.968025, 4.646582, 44.584152], [-0.229563, -0.025903, 22.055252], [0.031922, 0.152939, 30.195797], [0.065101, 0.152407, 38.416053], [-0.093526, 0.158955, 46.659783], [2.852636, 2.926234, 30.295507], [2.828167, 2.9149, 38.518454], [3.00561, 2.895514, 46.766893], [0.052404, 0.195205, 24.113293], [0.06546, 0.152642, 32.301827], [0.06545, 0.16194, 40.52139], [2.866309, 2.956334, 24.003405], [2.82746, 2.914642, 32.301827], [2.821566, 2.925482, 40.53987], [2.695238, 2.732132, 0.112161], [0.084813, 0.150219, 28.208677], [0.065576, 0.15265, 36.412111], [0.048071, 0.17654, 44.627965], [2.825098, 2.904756, 28.170414], [2.827576, 2.91465, 36.412111], [2.834015, 2.937054, 44.674946], [2.82385, 0.13162, 26.153786], [2.827416, 0.152671, 34.356971], [2.812582, 0.18226, 42.587105], [0.087542, 2.913582, 26.146932], [0.06562, 2.914621, 34.356967], [0.075057, 2.942925, 42.585136], [2.783581, 0.323331, 22.078679], [2.844179, 0.132141, 30.248806], [2.827736, 0.152629, 38.467251], [2.833981, 0.196232, 46.690221], [0.061175, 2.903081, 30.246235], [0.065531, 2.914678, 38.467255], [0.042323, 2.945885, 46.680204]]}}, "run_times": ["r²SCAN relaxation of a strained layer in the DFT code, 4 runs (20 atoms): 32 to 75 s each on 16 vCPUs (AMD EPYC).", "r²SCAN bands and permittivity of a strained layer in the DFT code, 2 runs (20 atoms): 80 to 108 s each on 16 vCPUs (AMD EPYC).", "r²SCAN, HSE06, dielectric-dependent hybrid and spin–orbit levels of a strained layer in the DFT code, 2 runs (20 atoms): 118 to 463 s each on 16 vCPUs (AMD EPYC).", "r²SCAN relaxation of the superlattice (120 atoms): 219 s on 16 vCPUs (AMD EPYC)."]}